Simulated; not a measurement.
{"formula": "Nb3CrRu2", "space_group": "Cmmm", "property": "plasma frequency and Fermi velocity", "method": {"name": "r²SCAN", "program": "The DFT code and BoltzTraP2 26.3.1", "known_error": "In our tests on 28 metals, its plasma frequencies missed the measured ones by 13% in the median and were mostly too high, most of all in the magnets Fe and FeSn, at 1.7 and 2.6 times the measured."}, "notes": ["BoltzTraP2 interpolated the bands from 1283 irreducible k-points. The sums over the Fermi surface are at 300 K, without spin–orbit coupling. The plasma frequency is Drude's, unscreened. All electrons are taken to have one mean free path λ, which isn't calculated. Correlations that make electrons heavier are left out.", "The remaining notes are on the crystal's structure and ground state.", "r²SCAN puts the magnetic metals Cr, Fe and Co too low in energy beside many of their compounds, so one that has been made can seem unstable, most of all where that element is among its competing phases."], "values": {"plasma_frequency_eV": 3.81, "rms_fermi_velocity_1e5_m_per_s": 4.31, "resistivity_times_mean_free_path_1e-16_ohm_m2": 15.8, "lowest_plasma_frequency_eV": 3.6, "highest_plasma_frequency_eV": 4.05, "resistivity_times_mean_free_path_along_best_axis_1e-16_ohm_m2": 13.7, "resistivity_times_mean_free_path_along_worst_axis_1e-16_ohm_m2": 18.0}, "structure": {"cell": {"a": 4.422, "b": 13.256, "c": 6.294}, "sites": [["Nb", "4k", 0, 0, 0.2433], ["Nb", "8n", 0, 0.3302, 0.2403], ["Cr", "4i", 0, 0.1658, 0], ["Ru", "2b", 0.5, 0, 0], ["Ru", "2c", 0.5, 0, 0.5], ["Ru", "4j", 0, 0.1655, 0.5]], "relaxed_in": "r²SCAN", "starting_structure": "a calculated one from the Alexandria database"}, "ground_state": {"method": "r²SCAN", "program": "dft", "energy_above_hull_meV_per_atom": 42, "magnetic_order": "none"}, "notes_on_the_results": {"notes": ["The plasma frequency is 4.05 eV along a, 3.77 along b and 3.60 along c, with a root mean square of 3.81. On their own k-mesh, these sums have 0.46 states per eV and atom at the Fermi level.", "The resistivity times λ is 13.7 × 10⁻¹⁶ Ω m² along a, 16.3 along b and 18.0 along c, with a harmonic mean of 15.8."]}, "run_times": {"this_property": ["r²SCAN single point with band energies, 8 runs (12 atoms, 270 k-points): from 7 s (bands at 192 k-points) to 24 s (bands at 641 k-points) on 16 vCPUs (AMD EPYC), summing to 2.4 min.", "BoltzTraP2, band interpolation and Boltzmann transport, 4 runs (12 atoms, 10 bands): from 3 s (83 irreducible k-points) to 12 s (1,283 irreducible k-points) on 4 vCPUs (AMD EPYC), summing to 24 s.", "Together these used 40 vCPU-minutes."]}}